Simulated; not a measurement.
{"formula": "Er2S3", "space_group": "P2_1/m", "property": "the gap in a hybrid that is tuned to an exact condition in this crystal", "method": {"name": "an optimally tuned hybrid, starting from the crystal as relaxed in r²SCAN", "program": "Our DFT code; Quantum ESPRESSO 7.5 and the patched development version 8.0dev_s227 for the tuning; Wannier90 4.0.3", "run_in": "an optimally tuned hybrid", "in_general": "It is a PBE-based variant of Wing et al.'s hybrid (arXiv:2012.03278). Exact exchange has a share 1/ε∞ at long range. At short range it is tuned until removing an electron from a valence Wannier function costs its level's depth. Elements beyond Ni bring spin–orbit coupling. On 16 simple solids' measured cells, ours missed measured gaps by 0.13 eV on average, 0.4 at worst, allowing for omitted zero-point motion. Quantum ESPRESSO gives the energies, Wannier90 the function, pydefect the images' term and our DFT code the bands. Our own scripts find the share and the function's level and spread, and take spin–orbit coupling and off-mesh edges from a simpler hybrid.", "caveats": ["With r²SCAN's permittivity in place of a hybrid's, this version's gaps lay 0.1 eV under the published method's on average in 16 solids, and 0.3 eV under at most.", "Our PAW files hold the 4f electrons of Er in the core, as those of a trivalent ion, so its 4f moments and levels are left out unless a method treats that shell by name."]}, "notes": ["The crystal as relaxed in r²SCAN was calculated, with no atom moved, in a hybrid based on PBE whose share of exact exchange changes smoothly with the distance between electrons, from one value to another, and is half-way at 1.3 Å. That distance, set by a range parameter of 0.2 per bohr, is held fixed. Quantum ESPRESSO and Wannier90 tuned the share, and our DFT code gave the bands.", "The share at short range was tuned on a Wannier function of the topmost isolated valence bands (9 per formula unit), the one whose mean level was highest in a first trial. Its centre is at S, and its spread is 2.29 Å².", "The 4f electrons of Er are held in the core, so this is the gap between the other bands, and any 4f level inside it is missed. The hybrid's stated error wasn't measured on such crystals.", "Our DFT code can't include spin–orbit coupling with that core."], "values": {"band_gap_by_the_optimally_tuned_hybrid_in_eV": 2.85, "excess_of_the_least_direct_gap_over_the_band_gap_by_the_optimally_tuned_hybrid_in_eV": 0, "tuned_share_of_exact_exchange_at_short_range_in_%": 33.4, "spread_of_the_Wannier_function_that_it's_tuned_on_in_Å²": 2.29}, "structure": {"cell": {"a": 10.077, "b": 3.975, "c": 17.489, "beta": 98.64}, "sites": [["Er", "2e", 0.0131, 0.25, 0.1006], ["Er", "2e", 0.3112, 0.25, 0.4797], ["Er", "2e", 0.3124, 0.25, 0.7793], ["Er", "2e", 0.3758, 0.25, 0.0701], ["Er", "2e", 0.6699, 0.25, 0.7183], ["Er", "2e", 0.9515, 0.25, 0.3852], ["S", "2e", 0.1328, 0.25, 0.969], ["S", "2e", 0.1815, 0.25, 0.3187], ["S", "2e", 0.2309, 0.25, 0.6273], ["S", "2e", 0.4477, 0.25, 0.9247], ["S", "2e", 0.4928, 0.25, 0.2322], ["S", "2e", 0.5485, 0.25, 0.5759], ["S", "2e", 0.7898, 0.25, 0.8681], ["S", "2e", 0.8624, 0.25, 0.2174], ["S", "2e", 0.8844, 0.25, 0.5323]], "relaxed_in": "r²SCAN", "starting_structure": "a measured one from the Crystallography Open Database"}, "notes_on_the_results": {"notes": ["At long range the share is 16.6%, the inverse of the electronic permittivity, which by perturbation theory in r²SCAN is 6.04, the mean of the principal values 5.99, 6.06 and 6.07.", "In exact theory, taking an electron out of the highest filled level costs just that level's depth. A solid's bands are too spread out to show whether a hybrid obeys this, so it is asked of the function. In a cell of 90 atoms, with 0.25 eV added for the hole's periodic images, taking the electron out cost 0.11 eV more than the depth at a share of 27%, and 0.02 eV more than the depth at a share of 32%. A straight line through those gives the tuned share, 33.4%. An error of a tenth in the images' term would move that by 1.4 points.", "Band gap in the tuned hybrid, without spin–orbit coupling: 2.85 eV, direct, at Γ."]}, "run_times": {"this_calculation": ["Our DFT code, r²SCAN DFPT permittivity and Born charges with their ground state (30 atoms, 24 k-points, 288-point k-mesh for the field's response in a reduced basis): 6.6 min on 16 vCPUs (AMD EPYC).", "pydefect, image-charge correction: 2 s on 4 vCPUs (Intel Xeon).", "Our DFT code, PBE-based global hybrid single point with band energies (30 atoms, 18 k-points, bands at 3 k-points): 12 min on 32 vCPUs (Intel Xeon).", "Our DFT code, range-separated hybrid single point (30 atoms, 18 k-points): 5.5 min on 32 vCPUs (Intel Xeon)."]}}